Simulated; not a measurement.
{"formula": "CaPtBi", "space_group": "F-43m", "property": "orbital make-up of the electronic states", "method": {"name": "r²SCAN+rVV10, with Löwdin's projections of the states", "program": "our DFT code", "known_error": "In our tests on 61 crystals, our DFT code and VASP agreed within 0.05 eV on a centre and 1 point on a share nine times in ten, but another choice of orbitals often changes a share by 10 to 60% of itself, and typically moves a centre by 0.1 eV, or by 0.3 for an early metal's d and 0.7 for a metal's p."}, "notes": ["Our DFT code projects the states on free atoms' orbitals, made orthogonal by Löwdin's method, and our own script averages over energy, so counts and shares are approximate.", "A shell's centre is the mean energy of the middle 80% of its filled states, over all its element's atoms, and its marks are the means around their 10% and 90% points. Its count includes its share of the bonds, so a formally empty shell has one too.", "Energies are from the Fermi level, and states are counted down to −12 eV, or −17 for Bi 6s and Bi 6p. A shell may have gaps between its marks, so its centre is a mean and needn't be a level. Weight in a distant band can pull a mark far out, and the centre too.", "Densities of states are of both spins, and are converged to about 5%, except beside narrow peaks and in dips. Those at the Fermi level are averaged over about 0.1 eV, so beside a steep edge they take in its tail.", "The rest of the states lies in shells that aren't named, such as most elements' outer s, or in no orbital, as between the atoms. Most metals' empty p shells aren't projected on, so their neighbours' counts and shares take in part of that weight.", "The empty d shell of Ca is projected on for the shares, and not for the counts.", "The d shell of Ca is wide enough to take in part of the neighbours' states, so its weight at the Fermi level can be too high.", "These states are calculated without spin–orbit coupling, which would split Bi 6p and Pt 5d."], "caution": "The crystal's structure or ground state is in some doubt; see the notes after the results.", "structure": {"cell": {"a": 6.719}, "sites": [["Ca", "4a", 0, 0, 0], ["Pt", "4c", 0.25, 0.25, 0.25], ["Bi", "4b", 0.5, 0.5, 0.5]], "relaxed_in": "r²SCAN+rVV10", "starting_structure": "a calculated one, made by putting other elements into a structure from the Materials Project or the Crystallography Open Database and relaxing it with the learned potential PET-OMat"}, "values": {"filled_shells": {"Pt 5d": {"electrons_per_atom": 9.3, "centre_eV": -2.77, "lower_mark_eV": -3.8, "upper_mark_eV": -1.5}, "Bi 6s": {"electrons_per_atom": 1.8, "centre_eV": -10.98, "lower_mark_eV": -11.3, "upper_mark_eV": -6.6}, "Bi 6p": {"electrons_per_atom": 3.8, "centre_eV": -2.63, "lower_mark_eV": -4.7, "upper_mark_eV": -0.3}}, "states_at_the_fermi_level_per_eV_per_atom": 0.63, "mean_states_per_eV_per_atom_in_ranges_from_the_fermi_level": {"−1.5 to 0 eV": 0.66, "−0.3 to 0 eV": 0.67, "0 to 0.3 eV": 0.54, "0 to 1.5 eV": 0.22}, "shares_at_the_fermi_level_percent": {"Bi 6p": 46, "Pt 5d": 24, "Ca 3d": 21, "Bi 6s": 1, "the rest": 8}, "states_at_the_fermi_level_per_eV_per_atom_of_its_element": {"Ca 3d": 0.4, "Pt 5d": 0.45, "Bi 6s": 0.014, "Bi 6p": 0.87}}, "ground_state": {"method": "r²SCAN+rVV10", "program": "our DFT code", "energy_above_hull_meV_per_atom": 47, "magnetic_order": "none"}, "notes_on_the_results": {"notes": ["Within 1.5 eV of the Fermi level the density of states, per eV and atom and averaged over about 0.1 eV, is highest (0.82) at −0.70 eV. It stays above half of that from −1.63 to +0.28 eV, which reaches beyond those 1.5 eV. Within 1.5 eV of the Fermi level it is lowest (0.037) at +1.40 eV.", "The remaining notes are on the crystal's structure and ground state.", "The crystal lies 47 meV per atom above another structure of this formula, one built by analogy with a form of CaPdBi, in space group Pnma."]}, "run_times": {"this_property": ["Our DFT code, r²SCAN+rVV10 single point with density of states, 2 runs (3 atoms, 9×9×9 k-mesh, 17×17×17 k-mesh for the density of states): 22 s each on 4 vCPUs (Intel Xeon).", "Of these, the runs added for the analysis of the shells (methods run: r²SCAN+rVV10) used 88 vCPU-seconds.", "Of these, the runs added for the analysis of the Fermi level (methods run: r²SCAN+rVV10) used 88 vCPU-seconds.", "A calculation may also rest on runs that weren't added for it."]}}